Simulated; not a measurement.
{"formula": "TlYTe2", "space_group": "R-3m", "property": "surface energy and band edges", "of": {"face": "(0 1 -1 2)", "termination": "Te, with TlY at 1.74 Å beneath it as cut"}, "method": {"name": "r²SCAN+rVV10 on a slab, with HSE06 for the band edges that are marked so", "program": "dft", "known_error": "In our tests on ten faces, ionisation energies were on average 0.4 eV off in HSE06 and 0.8 in r²SCAN, and up to 1.1 and 1.7 too low (MgO), and seven faces' affinities 0.3 and 0.4 eV off on average, and up to 0.9 and 1.2; the surface energy is untested."}, "notes": ["The cut parts a slightly buckled plane of atoms, and a face that ends in the whole plane can have very different values.", "The cut breaks 10.7 Tl–Te (3.43 Å) and 5.3 Y–Te (3.09 Å) bonds per nm², for the two new faces together.", "The slab is bare and stoichiometric. A learned potential (PET-OMat) chose its cut and starting positions, from which r²SCAN+rVV10 relaxed it, with its middle held. A reconstruction may have been missed.", "The remaining notes are on the crystal's structure and ground state.", "Without spin–orbit coupling, a narrow gap in r²SCAN+rVV10 of a compound of Sb, Te, Hg or Tl can be too wide as well as too narrow.", "With spin–orbit coupling a gap in r²SCAN+rVV10 is usually too narrow, so it needn't be nearer the real one than the gap without."], "structure": {"cell": {"a": 4.414, "c": 24.259}, "sites": [["Tl", "3a", 0, 0, 0], ["Y", "3b", 0, 0, 0.5], ["Te", "6c", 0, 0, 0.2386]], "relaxed_in": "r²SCAN+rVV10", "starting_structure": "a calculated one from the Materials Project", "slab": {"atoms": 24, "thickness_A": 21.9, "surface_cell": {"a": 4.41, "b": 8.48, "gamma": 90.0}}}, "values": {"surface_energy_J_per_m2": 0.61, "ionisation_energy_eV": 4.88, "electron_affinity_eV": 4.11, "ionisation_energy_hse06_eV": 4.93, "electron_affinity_hse06_eV": 3.93, "gap_at_face_eV": 0.77, "tensile_surface_stress_averaged_over_directions_N_per_m": 0.2, "outer_atoms_move_out_from_slab_middle_A": {"Te": 0.0}}, "ground_state": {"method": "r²SCAN+rVV10", "program": "dft", "energy_above_hull_meV_per_atom": 0, "magnetic_order": "none"}, "notes_on_the_results": {"notes": ["The values leave out spin–orbit coupling, which takes the crystal's gap from 0.77 to 0.66 eV, and can move both band edges."]}, "run_times": {"this_property": ["The learned potential PET-OMat, first guess at the structure, which DFT may not use (4 atoms): 9 s on 4 vCPUs (Intel Xeon).", "The learned potential PET-OMat, screening and relaxations of candidate slabs, 3 runs (at most 128 atoms): from 21 s (1 face) to 2.4 min (13 faces) on 16 vCPUs, summing to 3.2 min.", "r²SCAN+rVV10 relaxation in a fixed cell, 6 runs (15 k-points, cell with vacuum): from 9 s (20 atoms, 4 steps) to 29 s (24 atoms, 5 steps) on 16 vCPUs, summing to 1.8 min.", "r²SCAN+rVV10 single point, 6 runs (cell with vacuum): from 8 s (20 atoms, 21 k-points) to 87 s (24 atoms, 28 k-points) on 16 vCPUs, summing to 2.8 min.", "r²SCAN+rVV10 single point, 6 runs: from 16 s (4 atoms, 231 k-points) to 36 s (20 atoms, 8 k-points, cell with vacuum) on 4 vCPUs (Intel Xeon), summing to 2.7 min.", "r²SCAN+rVV10 single point with band energies, 3 runs (cell with vacuum): from 31 s (28 atoms, 21 k-points, bands at 21 k-points) to 59 s (24 atoms, 28 k-points, bands at 26 k-points) on 16 vCPUs (Intel Xeon), summing to 2.0 min.", "r²SCAN+rVV10 single point with band energies, 2 runs (4 atoms, bands at 1 k-point): 5 s (108 k-points) and 6 s (196 k-points) on 4 vCPUs (Intel Xeon).", "HSE06 single point with band energies (4 atoms, 108 k-points, bands at 1 k-point): 15 s on 16 vCPUs (Intel Xeon).", "HSE06 single point, 3 runs (cell with vacuum): from 49 s (16 atoms, 12 k-points) to 69 s (20 atoms, 8 k-points) on 16 vCPUs (Intel Xeon), summing to 2.8 min.", "Together these used 3.6 vCPU-hours.", "These runs were for 3 cuts of its faces together."]}}